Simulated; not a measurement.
{"formula": "Tl2ReF7", "space_group": "C2/c", "property": "effective masses", "method": {"name": "r²SCAN without spin–orbit coupling or phonons, as the bare bands' conductivity masses, averaged over each edge's carriers at 300 K", "program": "The DFT code and BoltzTraP2 26.3.1"}, "notes": ["A carrier's mass is the harmonic mean over directions.", "The distance to the next band is the least at one k-point, among the states within 0.1 eV of the edge.", "A density-of-states mass is that of one band with both spins which would hold as many carriers.", "Spin–orbit coupling on its heavy atoms can change the masses markedly.", "The moments are held in their order, which a real crystal may have lost at 300 K. Another order, even of nearly the same energy, can halve or double a heavy mass.", "Values are capped at 50 mₑ. A heavier mass is only rough, and the interpolation's noise can make it far too light.", "The remaining notes are on the crystal's structure and ground state.", "With spin–orbit coupling a gap in r²SCAN is usually too narrow, so it needn't be nearer the real one than the gap without.", "The magnetic orders were compared without spin–orbit coupling, which is strong on Re, and can change which is lowest.", "r²SCAN can choose the wrong magnetic order, or give one to a crystal that really has none."], "caution": "Some of these results are doubtful; see the notes after them.", "structure": {"cell": {"a": 14.302, "b": 6.365, "c": 10.134, "beta": 134.69}, "sites": [["Tl", "8f", 0.1613, 0.1939, 0.2428], ["Re", "4e", 0, 0.711, 0.25], ["F", "4e", 0, 0.4048, 0.25], ["F", "8f", 0.079, 0.0386, 0.9097], ["F", "8f", 0.0882, 0.3006, 0.6669], ["F", "8f", 0.1628, 0.378, 0.9931]], "relaxed_in": "r²SCAN", "starting_structure": "a calculated one from the Alexandria database"}, "values": {"electron_mass_mₑ": 15, "electron_masses_by_direction_mₑ": {"along b": 10, "at 18° from a": 13, "at 18° from the normal to the ab plane": 33}, "electron_density_of_states_mass_mₑ": 7.1, "effective_density_of_conduction_states_at_300_K_per_cm3": 4.8e+20, "conduction_bottom_at": "Γ", "distance_to_the_next_conduction_band_of_its_spin_eV": 0.0, "distance_to_the_conduction_bottom_of_the_other_spin_eV": 0.58, "hole_mass_mₑ": 24, "hole_masses_by_direction_mₑ": {"at 7° from c": 13, "at 7° from the normal to the bc plane": 31, "along b": "over 50"}, "hole_density_of_states_mass_mₑ": 12, "effective_density_of_valence_states_at_300_K_per_cm3": 1e+21, "valence_top_at": "Γ", "distance_to_the_next_valence_band_of_its_spin_eV": 0.0, "distance_to_the_valence_top_of_the_other_spin_eV": 1.98}, "ground_state": {"method": "r²SCAN", "program": "dft", "energy_above_hull_meV_per_atom": 3, "magnetic_order": "ferromagnetic", "kind_of_order_is_decided_in_this_method": false}, "notes_on_the_results": {"notes": ["Holes, whose edge lies at Γ: 13.3 mₑ at 7° from c, 30.7 at 7° from the normal to the bc plane and 63 along b, with a harmonic mean of 24.3. Their density-of-states mass, that of one band with both spins which would hold as many carriers as all their valleys do, is 11.7 mₑ. At the edge's own wavevector, the next band of its spin lies 0.14 eV lower. Among the states within 0.1 eV of the edge, that vertical distance falls to zero. The other spin's edge lies about 1.98 eV lower.", "The gap of these bands, 1.98 eV, is well under HSE06's, 3.38, so their edges may be other states than the real ones, or have other shapes.", "The remaining notes are on the crystal's structure and ground state.", "The magnetic order is undecided, since the lowest states are too close to rank with confidence.", "The gap depends on the order: in r²SCAN and on the same k-points, another state, with opposed spins and no net moment, has a gap that is 0.08 eV wider.", "Without a U, the gap in r²SCAN of a compound with moments on an open d shell can be several times too narrow."], "on_the_method": {"known_error": "We have no test on magnets or on bands as narrow as its electrons' and holes', whose masses depend strongly on the functional, and whose real carriers often hop as small polarons."}}, "run_times": {"this_property": ["r²SCAN single point with band energies, 5 runs (20 atoms, 144 k-points, spin-polarised): from 27 s (bands at 50 k-points) to 2.0 min (bands at 320 k-points) on 16 vCPUs, summing to 5.8 min.", "BoltzTraP2, band interpolation and Boltzmann transport (20 atoms, 8 bands, 318 irreducible k-points): 4 s on 4 vCPUs (Intel Xeon).", "Together these used 93 vCPU-minutes."]}}